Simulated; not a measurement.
{"material": "amorphous Ge₃₉S₆₁", "family": "infrared chalcogenide glasses", "design": {"base": "Ge", "second": "S", "second_percent": 61, "third": null, "third_percent": 0, "fourth": null, "fourth_percent": 0}, "nominal_atomic_percent": {"Ge": 39.0, "S": 61.0}, "method": "One cell of this glass, which learned potentials quenched from the melt and DFT then relaxed. One cell's values scatter about the glass's. The melts were cooled under a load, which was chosen to bring six trial glasses near their measured densities. So fast a quench leaves more disorder than a real glass has, and the composition may really crystallise or unmix. VASP then calculated the cells in r²SCAN+rVV10 at one k-point, without spin. A cell counts as relaxed if no force is over 0.15 eV/Å. A learned potential proposes how the ions follow a strain or a field, and directions in which it slides are pinned. That can leave one cell's modulus a fifth too high. The moduli are Voigt's averages, an upper bound. Neighbours are counted within 0.4 Å of the sum of their covalent radii but not across four-membered rings, and their means are over the atoms. The mean bond length averages each kind of bond's median. The formation energy is from the elements' crystals and molecules, whose runs had their own cutoff and k-meshes, with no correction. The electrons' responses are plain r²SCAN's. The spectrum is of independent electrons on a finer mesh, with the empty bands raised by HSE06's shift. Tauc's line is fitted where α is 100,000 to 400,000 per cm. The index is at 1550 nm, from that spectrum alone. The index leaves out the defects' absorption, below the Tauc gap or under 0.25 eV in r²SCAN. A nearly gapless cell's index can be a fifth from the others'.", "check_against_measurements": {"summary": "Against measurements on chalcogenide films and glasses, this method's mean error, and its root-mean-square error in a change, were: density 3% low and 4% (32 cases, and 1 with no value); Young's modulus 14% low and 20% (32 cases); index 7% high and 11% (18 cases); dielectric constant κ 4% high and 24% (8 cases, and 2 with no value); Tauc gap 22% low and 29% (27 cases). Over amorphous materials of all sorts, they were 1% high and 2% for 50 bond lengths, and 1% high and 13% for 53 coordination numbers. Between like materials the Tauc gap did no better than predicting no change. There were too few cases to judge dielectric constant κ. No formation energy or thermal conductivity was compared.", "properties": {"density": {"bar": "met", "least_change_taken_as_resolved": "10%"}, "Young's modulus": {"bar": "missed, with an error in a change of 20%, against a bar of 13% and 44% for predicting no change", "least_change_taken_as_resolved": "22%"}, "refractive index": {"bar": "missed, with an error in a change of 11%, against a bar of 3.5% and 22% for predicting no change", "least_change_taken_as_resolved": "13%"}, "mean bond length": {"bar": "missed, with an error in a change of 2.7% among films, against a bar of 2% and 22% for predicting no change", "least_change_taken_as_resolved": "4%"}, "mean coordination number": {"bar": "missed, with an error in a change of 13% (15% among films), against a bar of 10% and 69% for predicting no change", "least_change_taken_as_resolved": "17%"}}, "failed": {"Tauc gap, between like materials": "an error in a change of 29%, against a bar of 9% and 24% for predicting no change"}}, "atoms_in_the_cell": {"Ge": 39, "S": 61}, "density_g_per_cm3": 3.089, "youngs_modulus_gpa": 24.031, "mean_coordination": 2.74, "mean_bond_length_angstrom": 2.262, "formation_energy_ev_per_atom": -0.247, "static_dielectric_constant": 10.741, "refractive_index": 2.363, "tauc_gap_ev": 2.096, "bulk_modulus_gpa": 16.266, "shear_modulus_gpa": 9.584, "electronic_dielectric_constant": 5.701, "hse06_gap_between_levels_at_gamma_ev": 1.673, "failures": [], "structure_from_the_learned_potential": {"cubic_cell_side_angstrom": 13.653, "positions_angstrom": {"Ge": [[0.747, 0.448, 11.767], [11.25, 9.828, 5.403], [6.418, 6.157, 9.453], [10.291, 9.994, 1.965], [8.873, 10.028, 12.276], [2.139, 5.78, 2.506], [0.824, 3.257, 4.762], [3.323, 9.29, 13.055], [13.167, 11.459, 9.052], [9.6, 5.192, 12.048], [3.572, 4.635, 9.379], [3.44, 7.99, 2.09], [1.462, 2.534, 8.625], [0.8, 8.13, 10.838], [9.261, 12.304, 11.517], [10.854, 13.242, 6.271], [6.962, 10.771, 9.482], [1.808, 2.843, 0.834], [7.848, 4.544, 6.469], [4.86, 9.524, 3.533], [2.615, 12.92, 0.442], [2.917, 12.694, 5.975], [9.664, 7.096, 9.633], [8.257, 1.816, 11.596], [7.039, 6.762, 3.955], [7.154, 3.946, 2.456], [2.167, 5.764, 6.324], [11.639, 7.899, 12.993], [1.306, 0.319, 3.662], [8.486, 1.604, 4.444], [10.443, 4.507, 4.215], [2.556, 10.901, 10.217], [5.983, 12.811, 4.076], [11.451, 0.765, 9.992], [13.238, 5.654, 1.748], [6.183, 1.778, 8.635], [11.815, 12.652, 3.971], [5.976, 10.619, 6.733], [0.212, 8.454, 7.278]], "S": [[10.369, 6.31, 0.203], [4.653, 0.446, 5.222], [10.066, 4.572, 6.4], [9.029, 0.905, 6.453], [4.192, 9.809, 5.697], [7.399, 0.459, 2.891], [4.934, 8.114, 0.372], [12.924, 2.027, 11.106], [3.713, 11.385, 12.341], [3.161, 4.617, 0.804], [0.201, 7.04, 8.999], [5.013, 5.156, 10.933], [8.828, 5.655, 3.014], [10.177, 2.487, 3.274], [8.433, 9.563, 0.747], [13.347, 3.383, 0.968], [8.961, 3.352, 13.098], [9.576, 1.909, 9.766], [11.437, 12.579, 11.249], [11.707, 8.16, 6.782], [1.087, 10.436, 7.564], [6.895, 6.511, 6.139], [12.248, 0.508, 7.854], [12.985, 10.816, 4.45], [10.18, 8.693, 3.785], [7.036, 8.916, 3.61], [5.252, 11.469, 2.44], [10.136, 12.142, 2.549], [1.302, 1.051, 5.765], [7.343, 4.007, 8.551], [10.303, 11.179, 6.938], [3.0, 8.063, 11.169], [7.363, 11.709, 5.426], [12.112, 9.58, 0.735], [2.148, 11.995, 3.827], [6.153, 1.906, 10.968], [0.613, 4.265, 6.948], [1.648, 4.179, 10.285], [2.704, 1.693, 2.548], [7.973, 6.554, 11.298], [8.372, 12.478, 9.489], [1.332, 7.639, 5.499], [1.418, 13.1, 9.842], [13.532, 6.893, 12.439], [5.635, 5.677, 2.68], [7.347, 9.276, 7.878], [12.929, 0.492, 2.797], [6.895, 3.167, 4.935], [6.816, 9.696, 11.428], [3.949, 2.789, 8.148], [10.958, 5.282, 10.343], [5.148, 11.706, 8.548], [2.974, 4.666, 4.505], [10.597, 8.887, 11.198], [0.357, 12.75, 13.43], [3.638, 6.34, 7.876], [0.335, 10.258, 11.139], [1.886, 9.338, 1.089], [2.557, 1.527, 12.664], [8.444, 0.068, 12.985], [12.415, 5.386, 4.001]]}}, "structure_relaxed_by_dft": {"cubic_cell_side_angstrom": 13.704, "positions_angstrom": {"Ge": [[1.214, 0.252, 11.515], [11.347, 9.835, 5.405], [6.415, 6.13, 9.609], [10.331, 9.988, 2.0], [8.958, 10.07, 12.372], [1.935, 5.993, 2.487], [0.281, 3.327, 4.717], [3.411, 9.231, 13.06], [13.267, 11.286, 9.113], [9.643, 5.218, 12.176], [3.681, 4.387, 9.342], [3.449, 8.124, 2.158], [1.306, 2.412, 8.729], [0.82, 8.024, 10.971], [9.456, 12.322, 11.617], [10.962, 13.261, 6.179], [7.004, 10.9, 9.577], [1.237, 3.206, 0.318], [7.918, 4.62, 6.65], [4.896, 9.697, 3.584], [2.979, 13.395, 0.251], [2.735, 12.862, 5.758], [9.577, 7.129, 9.76], [8.505, 1.8, 11.627], [7.03, 6.907, 4.196], [6.935, 4.094, 2.711], [2.006, 5.516, 6.375], [11.677, 7.921, 13.106], [1.234, 0.395, 3.292], [8.584, 1.736, 4.525], [10.442, 4.7, 4.341], [2.713, 10.622, 10.141], [5.969, 13.021, 4.131], [11.659, 0.666, 9.925], [13.053, 6.051, 2.038], [6.39, 1.775, 8.676], [11.877, 12.651, 3.886], [5.881, 10.847, 6.834], [0.206, 8.361, 7.359]], "S": [[10.352, 6.376, 0.289], [4.518, 0.622, 5.076], [10.123, 4.601, 6.53], [9.212, 0.952, 6.481], [4.144, 10.012, 5.737], [7.496, 0.578, 2.988], [5.011, 8.149, 0.474], [13.329, 1.88, 10.808], [3.871, 11.194, 12.154], [2.807, 4.925, 0.769], [0.155, 6.971, 9.112], [5.001, 5.005, 10.979], [8.729, 5.755, 3.143], [10.254, 2.685, 3.348], [8.473, 9.565, 0.779], [13.072, 3.827, 1.617], [9.161, 3.314, 13.176], [9.819, 1.894, 9.775], [11.638, 12.672, 11.379], [11.717, 8.232, 6.908], [1.079, 10.347, 7.533], [7.123, 6.67, 6.392], [12.412, 0.335, 7.786], [13.082, 10.846, 4.435], [10.311, 8.639, 3.784], [7.077, 9.051, 3.785], [5.373, 11.624, 2.487], [10.04, 12.087, 2.678], [1.097, 1.052, 5.425], [7.499, 4.063, 8.738], [10.256, 11.227, 6.789], [2.992, 7.761, 11.353], [7.292, 11.973, 5.583], [12.13, 9.703, 0.695], [2.118, 12.114, 3.576], [6.403, 1.842, 11.034], [0.352, 4.175, 7.066], [1.727, 4.07, 10.278], [2.42, 1.707, 1.97], [7.948, 6.549, 11.47], [8.585, 12.466, 9.57], [1.316, 7.494, 5.609], [1.492, 12.768, 9.587], [13.525, 6.83, 12.582], [5.431, 5.797, 3.188], [7.246, 9.435, 7.921], [12.842, 0.316, 2.477], [6.939, 3.205, 5.16], [6.927, 9.738, 11.483], [4.155, 2.516, 8.225], [10.942, 5.348, 10.427], [5.19, 11.942, 8.723], [2.478, 4.445, 4.435], [10.646, 8.883, 11.289], [0.69, 12.937, 13.355], [3.651, 6.052, 7.775], [0.441, 10.165, 11.222], [1.944, 9.42, 1.014], [3.154, 1.106, 11.994], [8.691, 0.082, 13.068], [12.338, 5.762, 4.336]]}}, "run_times": ["melt and quench on a learned NEP in LAMMPS, and an anneal on PET-MAD-S 1.6, 6 runs (100 atoms): 993 to 1,703 s each on 4 vCPUs (AMD EPYC).", "r²SCAN+rVV10 relaxation in VASP, 6 runs (100 atoms): 307 to 1,645 s each on 16 vCPUs (AMD EPYC, Intel Xeon).", "r²SCAN response to a field in VASP, 4 runs (100 atoms): 1,310 to 2,138 s each on 16 vCPUs (AMD EPYC, Intel Xeon).", "r²SCAN+rVV10 elastic constants in VASP, 6 runs (100 atoms): 597 to 1,232 s each on 16 vCPUs (AMD EPYC, Intel Xeon).", "HSE06 levels in VASP, 4 runs (100 atoms): 125 to 204 s each on 16 vCPUs (AMD EPYC, Intel Xeon).", "r²SCAN optical spectrum in VASP, 4 runs (100 atoms): 382 to 591 s each on 16 vCPUs (AMD EPYC, Intel Xeon).", "r²SCAN+rVV10 force constants in VASP, 3 runs (100 atoms): 404 to 916 s each on 16 vCPUs (AMD EPYC, Intel Xeon)."]}